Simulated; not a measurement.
{"material": "amorphous SiO₂/largely crystalline HfO₂ with an oxide layer of 75% B and 25% Ga", "family": "dipole layers between amorphous silica and largely crystalline hafnia", "design": {"dopant": "B", "codopant": "Ga", "share": 25}, "added_cations_1e14_per_cm2": {"B": 5.44, "Ga": 1.81}, "method": "Learned potentials made this structure. NEP89 quenched the two films, and PET-MAD relaxed them, and then, with every mass set to 25 u, melted the middle of the stack at 5000 K, held it at 3200 K for 4.5 ps, cooled it to 1400 K in 9 ps and then to 100 K, and relaxed it. r²SCAN at 500 eV (PAW, Γ point, dipole correction) then relaxed it for up to 12 steps, towards 0.12 eV/Å. Atoms tagged 0 stayed where the potentials put them, and those tagged 2 moved as one body. The undoped stacks' and crystalline oxides' values were calculated beforehand in the DFT code, with the same PAW files. A threshold shift is the vacuum step of a blank, which is the same stack with a layer of HfO₂, less this stack's.", "check_against_measurements": "This method missed its check: for six elements, differences between mean shifts were 0.32 V off, where 0.25 was allowed and predicting no change gives 0.44. That supports a large change's direction, and not its size. The other quantities are unchecked. No measured shift was compared for B. No measured shift was compared for Ga.", "limits": "There is no silicon channel, gate metal or fixed charge, and the layer was put at the interface by hand. The potentials have no explicit long-range electrostatics. PET-MAD's energies favour large dipoles more than r²SCAN's do, so it probably exaggerates differences between layers. The slab's free faces can set its gap. The melt's height is fixed by an assumed volume for each oxide, which the added thickness mostly repeats.", "note": "This is one small glass. Its step scatters from glass to glass by 0.6 to 1.2 V, depending on the layer, so only the mean of many is a prediction. A state's shares are as the DFT code divides it among the atoms, and another division would give other shares.", "zero_of_the_shifts": "The blank only adds HfO₂ to HfO₂, which should shift nothing, yet its vacuum step lies 0.26 ± 0.05 V from that of the stack with no layer, for an unknown cause. So the zero of these shifts is unsure by about that much, and those from the blank were mostly more negative than the measured ones.", "threshold_shift_of_all_cells_V": {"mean": 0.026, "standard_error": 0.08, "cells": 128, "mean_from_the_stack_with_no_layer": 0.29}, "r2SCAN": {"vacuum_step_hafnia_less_silica_eV": -1.158, "slab_gap_eV": 3.911, "highest_filled_state_shares": {"O": 0.94, "Si": 0.0, "Hf": 0.03, "B": 0.02, "Ga": 0.0}, "lowest_empty_state_shares": {"O": 0.4, "Si": 0.0, "Hf": 0.6, "B": 0.0, "Ga": 0.0}, "threshold_shift_V": -0.43, "largest_force_left_eV_per_angstrom": 0.719, "dopants": {"B": {"effective_coordination_number": 2.97, "oxygen_bond_angstrom": 1.372, "share_of_its_oxygens_on_Si": 0.13, "share_of_its_oxygens_on_Hf": 0.53}, "Ga": {"effective_coordination_number": 4.01, "oxygen_bond_angstrom": 1.862, "share_of_its_oxygens_on_Si": 0.0, "share_of_its_oxygens_on_Hf": 0.67}}, "Si_O_Si_bridges": 47, "oxygens_on_one_Si": 2, "O_O_bonds": 0}, "structure_from_the_learned_potentials": {"cell_angstrom": [10.5, 10.5, 29.0], "elements": "O Si O O Si O O O O O O O Si Si O O Si Si O O Si O O O O O O Si Si O Si Si O Si Si Si O Si O O O Si Si O O O O O Si Si O O Si Si O O O O O O Si O O O O Si O O O O Si O O O O Hf O O Hf O O O O O O O Hf O O O O O O Hf O O O O Hf O O O Hf Hf O O Hf Hf O O O O O O O O Hf O Hf O Hf Hf O Hf O Hf O Hf O Hf Hf O Hf O O Hf O Hf Hf O O Hf O Hf B O O O O O O Ga O O B O O O B B O Ga B B", "tags": "11101010001001110000010010011111101100010101111100010010000101001011001012222211221111222121212211221211112221111112122212222121211121212221121111111111111111111111", "positions_angstrom": [[2.444, 5.347, 10.421], [2.086, 8.204, 12.056], [10.14, 1.973, 11.278], [10.174, 3.996, 5.411], [5.978, 1.451, 11.978], [6.128, 1.006, 5.889], [5.668, 1.415, 10.394], [4.032, 7.667, 8.513], [0.287, 7.834, 7.727], [8.171, 8.088, 8.077], [5.514, 0.022, 12.617], [9.475, 1.37, 5.803], [5.433, 10.312, 6.784], [2.967, 4.011, 9.635], [9.839, 8.497, 10.08], [8.927, 10.246, 11.727], [9.619, 8.668, 8.477], [2.504, 10.096, 7.045], [2.319, 4.42, 5.79], [2.261, 8.677, 6.243], [0.765, 8.012, 6.183], [6.946, 6.96, 10.158], [1.303, 0.606, 6.672], [10.314, 9.224, 5.572], [9.324, 7.954, 12.777], [5.412, 8.695, 6.466], [7.575, 3.194, 5.713], [2.119, 5.254, 12.033], [4.835, 9.152, 12.044], [4.208, 3.5, 10.522], [6.552, 6.559, 11.671], [8.715, 1.232, 11.182], [10.044, 4.241, 10.044], [4.936, 7.294, 7.208], [4.671, 4.024, 11.985], [0.504, 3.26, 10.87], [6.409, 2.52, 8.016], [6.594, 1.3, 9.077], [6.242, 6.45, 7.656], [1.757, 2.918, 9.861], [8.523, 5.543, 8.635], [9.851, 8.952, 11.65], [10.264, 0.127, 6.456], [8.112, 1.236, 9.665], [0.976, 4.104, 12.18], [3.398, 8.853, 12.758], [7.793, 6.222, 12.619], [5.764, 7.853, 12.26], [9.132, 2.937, 6.12], [0.816, 5.0, 6.044], [6.099, 10.469, 8.266], [2.354, 8.0, 10.478], [6.217, 2.586, 6.39], [9.75, 4.507, 8.509], [1.73, 6.711, 12.609], [9.269, 3.171, 7.724], [0.504, 5.069, 7.642], [4.152, 6.164, 6.332], [0.719, 6.55, 5.479], [4.528, 9.38, 10.459], [3.755, 4.588, 6.563], [5.725, 5.186, 11.689], [2.544, 9.824, 8.637], [3.454, 4.271, 8.126], [0.863, 9.241, 12.157], [7.463, 6.754, 8.648], [5.228, 2.684, 12.758], [7.551, 1.808, 12.158], [3.888, 0.28, 6.643], [4.923, 3.544, 6.064], [3.378, 8.743, 9.506], [9.679, 10.195, 7.919], [9.229, 4.278, 19.867], [2.765, 2.45, 21.569], [0.039, 2.441, 21.763], [4.169, 7.691, 22.059], [2.797, 0.693, 23.52], [8.049, 0.693, 23.52], [10.5, 4.405, 18.161], [10.143, 0.635, 16.198], [0.033, 5.938, 21.768], [8.043, 4.192, 23.534], [1.072, 6.266, 18.418], [9.575, 2.452, 18.166], [4.85, 3.875, 16.139], [7.19, 4.151, 14.905], [9.416, 4.188, 22.059], [2.793, 4.19, 23.529], [0.358, 0.686, 23.578], [1.626, 1.002, 18.869], [2.757, 5.936, 21.572], [6.878, 2.749, 17.542], [8.007, 5.936, 21.573], [7.705, 6.029, 19.429], [8.016, 2.452, 21.573], [0.04, 9.436, 21.76], [6.703, 0.61, 19.108], [6.643, 5.604, 17.563], [1.507, 2.441, 23.151], [8.046, 7.689, 23.524], [4.464, 6.032, 15.255], [5.605, 7.696, 23.589], [6.494, 2.452, 15.6], [7.968, 5.526, 15.977], [4.279, 2.359, 18.204], [6.737, 4.142, 19.731], [4.169, 4.192, 22.058], [6.758, 2.444, 23.156], [5.286, 9.44, 21.767], [2.605, 7.388, 15.548], [9.15, 0.658, 19.923], [9.052, 6.087, 17.846], [9.179, 7.66, 19.932], [3.492, 7.675, 19.827], [6.624, 7.716, 19.446], [0.355, 7.689, 23.584], [5.377, 4.101, 18.234], [5.609, 0.692, 23.581], [9.421, 7.687, 22.056], [5.602, 4.192, 23.587], [7.723, 9.334, 19.529], [4.175, 0.694, 22.055], [2.794, 7.689, 23.526], [6.753, 5.941, 23.159], [5.29, 2.445, 21.766], [7.985, 2.463, 19.392], [5.282, 5.944, 21.772], [2.811, 9.563, 19.402], [2.764, 9.439, 21.57], [2.782, 5.844, 19.336], [10.26, 7.791, 17.948], [0.52, 8.182, 16.196], [1.506, 9.436, 23.151], [4.058, 4.286, 19.915], [8.016, 9.439, 21.571], [2.789, 2.434, 19.503], [0.352, 4.188, 23.585], [9.426, 0.688, 22.053], [6.756, 9.441, 23.153], [3.917, 0.672, 20.043], [8.916, 9.377, 17.927], [1.502, 5.936, 23.155], [0.954, 9.164, 18.79], [10.315, 0.495, 18.121], [1.792, 8.486, 15.805], [1.128, 3.432, 16.698], [8.403, 7.003, 14.759], [9.747, 4.536, 16.107], [8.128, 1.451, 15.225], [2.276, 9.757, 15.769], [4.126, 9.749, 17.884], [5.203, 0.764, 18.065], [4.816, 8.357, 15.29], [5.248, 0.804, 16.101], [3.96, 7.322, 15.351], [1.571, 4.034, 19.401], [3.427, 4.663, 12.798], [3.818, 5.432, 17.546], [8.51, 7.078, 13.415], [9.487, 1.508, 15.398], [10.223, 2.565, 14.857], [4.081, 9.873, 15.955], [0.123, 3.471, 15.792], [4.295, 5.111, 16.218]]}, "structure_after_r2SCAN": {"cell_angstrom": [10.5, 10.5, 29.0], "elements": "O Si O O Si O O O O O O O Si Si O O Si Si O O Si O O O O O O Si Si O Si Si O Si Si Si O Si O O O Si Si O O O O O Si Si O O Si Si O O O O O O Si O O O O Si O O O O Si O O O O Hf O O Hf O O O O O O O Hf O O O O O O Hf O O O O Hf O O O Hf Hf O O Hf Hf O O O O O O O O Hf O Hf O Hf Hf O Hf O Hf O Hf O Hf Hf O Hf O O Hf O Hf Hf O O Hf O Hf B O O O O O O Ga O O B O O O B B O Ga B B", "tags": "11101010001001110000010010011111101100010101111100010010000101001011001012222211221111222121212211221211112221111112122212222121211121212221121111111111111111111111", "positions_angstrom": [[2.403, 5.339, 10.414], [2.08, 8.186, 12.062], [10.104, 1.961, 11.335], [10.174, 3.996, 5.411], [5.944, 1.458, 12.01], [6.128, 1.006, 5.889], [5.7, 1.424, 10.415], [4.032, 7.667, 8.513], [0.287, 7.834, 7.727], [8.171, 8.088, 8.077], [5.458, 0.029, 12.625], [9.475, 1.37, 5.803], [5.433, 10.312, 6.784], [2.931, 4.006, 9.626], [9.913, 8.524, 10.046], [8.928, 10.18, 11.745], [9.619, 8.668, 8.477], [2.504, 10.096, 7.045], [2.319, 4.42, 5.79], [2.261, 8.677, 6.243], [0.765, 8.012, 6.183], [7.015, 6.972, 10.178], [1.303, 0.606, 6.672], [10.314, 9.224, 5.572], [9.339, 7.73, 12.5], [5.412, 8.695, 6.466], [7.575, 3.194, 5.713], [2.088, 5.245, 12.028], [4.823, 9.153, 12.015], [4.189, 3.504, 10.484], [6.573, 6.571, 11.68], [8.703, 1.176, 11.243], [10.014, 4.21, 10.044], [4.936, 7.294, 7.208], [4.651, 4.056, 11.937], [0.47, 3.242, 10.891], [6.409, 2.52, 8.016], [6.594, 1.3, 9.077], [6.242, 6.45, 7.656], [1.725, 2.907, 9.877], [8.523, 5.543, 8.635], [9.893, 8.918, 11.612], [10.264, 0.127, 6.456], [8.092, 1.242, 9.73], [0.919, 4.123, 12.181], [3.414, 8.794, 12.742], [7.732, 6.08, 12.68], [5.82, 7.902, 12.241], [9.132, 2.937, 6.12], [0.816, 5.0, 6.044], [6.099, 10.469, 8.266], [2.336, 8.001, 10.479], [6.217, 2.586, 6.39], [9.75, 4.507, 8.509], [1.712, 6.701, 12.606], [9.269, 3.171, 7.724], [0.504, 5.069, 7.642], [4.152, 6.164, 6.332], [0.719, 6.55, 5.479], [4.512, 9.384, 10.441], [3.755, 4.588, 6.563], [5.627, 5.278, 11.607], [2.544, 9.824, 8.637], [3.454, 4.271, 8.126], [0.872, 9.241, 12.195], [7.463, 6.754, 8.648], [5.24, 2.743, 12.679], [7.552, 1.673, 12.321], [3.888, 0.28, 6.643], [4.923, 3.544, 6.064], [3.361, 8.733, 9.504], [9.679, 10.195, 7.919], [11.069, 3.494, 19.397], [4.605, 1.654, 21.12], [1.879, 1.645, 21.314], [6.009, 6.895, 21.61], [4.637, -0.103, 23.071], [9.889, -0.103, 23.071], [12.343, 3.632, 17.667], [12.003, -0.103, 15.72], [1.873, 5.142, 21.319], [9.883, 3.396, 23.086], [2.928, 5.485, 17.942], [11.405, 1.67, 17.693], [6.688, 3.018, 15.681], [9.078, 3.287, 14.539], [11.256, 3.392, 21.61], [4.633, 3.394, 23.08], [2.198, -0.11, 23.13], [3.473, 0.2, 18.416], [4.596, 5.14, 21.123], [8.701, 1.874, 17.111], [9.846, 5.14, 21.124], [9.55, 5.212, 18.986], [9.856, 1.656, 21.124], [1.879, 8.64, 21.311], [8.543, -0.195, 18.721], [8.476, 4.757, 17.119], [3.346, 1.645, 22.702], [9.886, 6.893, 23.075], [5.995, 5.092, 14.746], [7.444, 6.9, 23.14], [8.342, 1.574, 15.155], [9.759, 4.746, 15.526], [6.11, 1.536, 17.747], [8.569, 3.328, 19.294], [6.009, 3.396, 21.61], [8.598, 1.648, 22.707], [7.125, 8.644, 21.318], [4.253, 6.617, 14.945], [11.018, -0.129, 19.466], [10.882, 5.296, 17.39], [11.022, 6.867, 19.482], [5.321, 6.863, 19.377], [8.487, 6.91, 18.988], [2.194, 6.893, 23.135], [7.219, 3.271, 17.783], [7.449, -0.104, 23.132], [11.261, 6.891, 21.607], [7.442, 3.396, 23.139], [9.57, 8.533, 19.085], [6.015, -0.102, 21.606], [4.634, 6.893, 23.077], [8.593, 5.145, 22.71], [7.13, 1.649, 21.317], [9.839, 1.662, 18.938], [7.122, 5.148, 21.324], [4.65, 8.761, 18.966], [4.603, 8.643, 21.122], [4.62, 5.035, 18.872], [12.085, 7.003, 17.526], [2.255, 7.476, 15.75], [3.345, 8.64, 22.702], [5.898, 3.48, 19.46], [9.855, 8.643, 21.123], [4.621, 1.637, 19.053], [2.191, 3.392, 23.136], [11.266, -0.108, 21.605], [8.596, 8.645, 22.704], [5.754, -0.115, 19.601], [10.759, 8.605, 17.481], [3.342, 5.14, 22.706], [2.795, 8.357, 18.362], [12.168, -0.298, 17.641], [3.545, 7.735, 15.37], [2.951, 2.658, 16.203], [9.454, 6.276, 14.373], [11.653, 3.889, 15.565], [9.974, 0.614, 14.701], [4.122, 8.959, 15.533], [6.031, 8.905, 17.523], [7.054, -0.044, 17.672], [6.556, 7.377, 15.019], [7.118, -0.077, 15.695], [5.606, 6.423, 14.905], [3.406, 3.237, 18.919], [3.391, 4.636, 12.772], [5.637, 4.572, 17.091], [8.857, 6.678, 13.216], [11.33, 0.743, 14.904], [12.007, 1.844, 14.376], [5.947, 8.974, 15.627], [1.954, 2.761, 15.286], [6.04, 4.214, 15.75]]}, "run_times": ["melt and quench of 2 cells with the learned potential PET-MAD, 64 runs (164 atoms): 2,203 to 5,410 s each on 4 vCPUs (AMD EPYC, Intel Xeon).", "r²SCAN relaxation, 128 runs (164 atoms): 99 to 746 s each on 16 vCPUs (AMD EPYC, Intel Xeon).", "HSE06 single point, 4 runs (164 atoms): 382 to 985 s each on 16 vCPUs (AMD EPYC, Intel Xeon)."]}